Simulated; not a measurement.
{"formula": "Ba8Pt2AuIn", "space_group": "P2/m", "property": "electric field gradients and quadrupole couplings", "method": {"name": "r²SCAN", "program": "dft", "known_error": "These runs use's own PAW data, which differ from the ground state's."}, "notes": ["The gradients are for atoms at rest. Vzz is the tensor's principal value of largest size. A coupling is the size of eQVzz/h, for the isotope's tabulated quadrupole moment Q (Stone, IAEA, INDC(NDS)-0833, 2021). A site's number counts its element's sites in the structure's order.", "Spin–orbit coupling is left out, which can move the gradients at and beside Pt, Au and In. In our tests it moved some heavy elements' by next to nothing, and Bi's in Bi₂Se₃ by over half.", "At Ba1, Ba2, Ba3, Pt and In, a coarser mesh of k-points may change the gradient by up to a quarter, or by 0.04 × 10²¹ V/m² where it is small.", "We haven't compared a gradient at Pt with measurement, so the known error doesn't cover it."], "caution": "Some of these results are doubtful; see the notes after them.", "values": {"sites": {"Ba1": {"Vzz_1e21_V_per_m2": 6.2, "asymmetry": 0.66, "isotope": "137Ba", "quadrupole_coupling_size_MHz": 35.4, "highest_NQR_line_MHz": 18.9}, "Ba2": {"Vzz_1e21_V_per_m2": 9.41, "asymmetry": 0.29, "isotope": "137Ba", "quadrupole_coupling_size_MHz": 53.7, "highest_NQR_line_MHz": 27.2}, "Ba3": {"Vzz_1e21_V_per_m2": -6.88, "asymmetry": 0.93, "isotope": "137Ba", "quadrupole_coupling_size_MHz": 39.2, "highest_NQR_line_MHz": 22.3}, "Pt": {"Vzz_1e21_V_per_m2": -6.39, "asymmetry": 0.18}, "Au": {"Vzz_1e21_V_per_m2": -14.0, "asymmetry": 0.7, "Vzz_axis": "towards a neighbouring Ba", "isotope": "197Au", "quadrupole_coupling_size_MHz": 186, "highest_NQR_line_MHz": 100}, "In": {"Vzz_1e21_V_per_m2": -4.83, "asymmetry": 0.89, "isotope": "115In", "quadrupole_coupling_size_MHz": 90.1, "highest_NQR_line_MHz": 14.0}}}, "structure": {"cell": {"a": 7.675, "b": 9.67, "c": 7.868, "beta": 90.65}, "sites": [["Ba", "2m", 0.2127, 0, 0.8249], ["Ba", "2n", 0.2073, 0.5, 0.837], ["Ba", "4o", 0.2665, 0.2348, 0.3056], ["Pt", "2i", 0, 0.2468, 0], ["Au", "1g", 0.5, 0, 0.5], ["In", "1h", 0.5, 0.5, 0.5]], "relaxed_in": "r²SCAN", "starting_structure": "a calculated one from the Alexandria database"}, "ground_state": {"method": "r²SCAN", "program": "dft", "energy_above_hull_meV_per_atom": 62, "magnetic_order": "none"}, "notes_on_the_results": {"notes": ["By Löwdin's projections in the DFT code, Au's d orbitals hold 9.71 electrons, and dxy + dx²−y² − (dxz + dyz)/2 − dz² is −0.01, with z along the axis of Vzz. These counts move charge from anions to cations, so they compare only between sites with like neighbours, and to about 0.03 electron. A positive imbalance makes Vzz more positive, but uneven p orbitals, which aren't counted, often outweigh it.", "The gradient at Pt is what is left of large parts that cancel.", "The gradient at Au is less sure than the known error says. Those of linear gold(I) were 11 to 38% too small, and those of square-planar gold(III) up to 1.9 mm/s off, most of all where the measured one is near zero.", "Where the asymmetry is near 1, Vzz's sign and axis say little."]}, "run_times": {"this_property": ["r²SCAN single point with electric field gradients (12 atoms, 320 k-points): 4.1 min on 4 vCPUs (Intel Xeon).", "r²SCAN single point with electric field gradients on a coarser k-mesh as a check (12 atoms, 150 k-points): 73 s on 4 vCPUs (Intel Xeon).", "r²SCAN single point (12 atoms, 150 k-points): 13 s on 16 vCPUs (AMD EPYC).", "Together these used 25 vCPU-minutes."]}}